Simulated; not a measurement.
{"formula": "Li2AuSb", "space_group": "F-43m", "property": "Mössbauer parameters", "of": {"nucleus": "197Au"}, "method": {"name": "r²SCAN", "program": "dft", "known_error": "In our tests on ten salts, and no alloy, its splittings missed the measured ones by 0.4 mm/s on average, and by as much where they were small."}, "notes": ["The parameters are for atoms at rest. They are calculated with harder PAW data than usual. Velocities are for the γ ray of 77.3 keV.", "The values leave out spin–orbit coupling."], "caution": "The crystal's structure or ground state is in some doubt; see the notes after the results.", "structure": {"cell": {"a": 6.554}, "sites": [["Li", "4a", 0, 0, 0], ["Li", "4c", 0.25, 0.25, 0.25], ["Au", "4b", 0.5, 0.5, 0.5], ["Sb", "4d", 0.75, 0.75, 0.75]], "relaxed_in": "r²SCAN", "starting_structure": "a measured one from the Crystallography Open Database"}, "values": {"sites": {"Au": {"isomer_shift_mm_per_s": null, "quadrupole_splitting_mm_per_s": 0}}}, "ground_state": {"method": "r²SCAN", "program": "dft", "energy_above_hull_meV_per_atom": 6, "magnetic_order": "none"}, "notes_on_the_results": {"notes": ["At Au the isomer shift comes out as +1.65 mm/s.", "By Löwdin's projections, Au's d orbitals hold 9.77 electrons. These counts move charge from anions to cations, so they compare only between sites with like neighbours, and to about 0.03 electron.", "The isomer shift is against a source in Pt, from the density at the nucleus by a straight line that is fitted to the measured shifts of 12 sites. It misses those by nearly a fifth of their range, so the shift isn't given as a value.", "The remaining notes are on the crystal's structure and ground state.", "Its volume ends 5% larger than in the measured structure from which it began, which is beyond the usual error.", "Learned potentials relaxed some other structures of this formula and put them higher, and DFT didn't calculate them, so one may still be lower."]}, "run_times": {"this_property": ["r²SCAN single point with electric field gradients, 2 runs (4 atoms, 800 eV cutoff): 12 s (18×18×18 k-mesh) and 35 s (24×24×24 k-mesh) on 4 vCPUs (AMD EPYC).", "r²SCAN single point (4 atoms, 14×14×14 k-mesh): 8 s on 4 vCPUs (AMD EPYC).", "Together these used 3.7 vCPU-minutes."]}}